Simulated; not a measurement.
{"formula": "Sc3MgC", "space_group": "C2/m", "property": "Bader charges", "method": {"name": "r²SCAN, with Bader's analysis of the density", "program": "our DFT code", "known_error": "In our tests on over 100 crystals, our DFT code's and VASP's mean charges of an element differed by 0.01 e in the median, and by about 0.3 e at most, in perchlorates, where our DFT code's match a calculation with all the electrons."}, "notes": ["Sites are numbered by element in the order of the structure's list, and are given only where an element's atoms differ by 0.05 e or more.", "A Bader charge is not an oxidation state: in a salt it's usually smaller, and in an alloy it also counts how the atoms share the space.", "Our own script averages the atoms' charges, and gives any maximum of the density on a bond between two like atoms of a non-metal or metalloid to those atoms.", "Electrons between the atoms, as in an electride, count as an atom's unless the density has a maximum there."], "caution": "The crystal's structure or ground state is in some doubt; see the notes after the results.", "values": {"mean_charges_e": {"Sc": 1.09, "Mg": -0.8, "C": -2.48}, "charges_of_unlike_sites_e": {"Sc1": 1.22, "Sc2": 0.66, "Sc3": 1.39}, "mean_basin_volumes_Å3": {"Sc": 16.8, "Mg": 30.4, "C": 19.8}}, "structure": {"cell": {"a": 10.646, "b": 4.654, "c": 8.894, "beta": 114.27}, "sites": [["Sc", "4i", 0.1069, 0, 0.1789], ["Sc", "4i", 0.1311, 0, 0.6875], ["Sc", "4i", 0.3599, 0, 0.0621], ["Mg", "4i", 0.3736, 0, 0.5573], ["C", "4i", 0.1226, 0, 0.9285]], "relaxed_in": "r²SCAN", "starting_structure": "a calculated one from the Alexandria database"}, "ground_state": {"method": "r²SCAN", "program": "our DFT code", "energy_above_hull_meV_per_atom": 60, "magnetic_order": "ferromagnetic", "kind_of_order_is_decided_in_this_method": false}, "notes_on_the_results": {"notes": ["The remaining notes are on the crystal's structure and ground state.", "The crystal lies 60 meV per atom above another structure of this formula, one from OQMD in space group Pm-3m.", "The magnetic order is undecided, since the lowest states are too close to rank with confidence. DFT often gives a metal weak moments that the real one lacks, so this one's may not be real."]}, "run_times": {"this_property": ["Our DFT code, r²SCAN single point with Bader charges (10 atoms, 512 k-points, spin-polarised): 52 s on 16 vCPUs (Intel Xeon)."]}}